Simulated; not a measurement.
{"formula": "CaSiN2", "space_group": "Pbca", "property": "the gap, split-off energies, and Rashba and valley splittings of an insulator", "method": {"name": "a study of the band edges with spin–orbit coupling, starting from the crystal as relaxed in r²SCAN", "program": "dft", "settings": {"functional": "r2SCAN"}, "run_in": "r²SCAN with spin–orbit coupling", "as_run": ["The DFT code calculated the crystal again in r²SCAN with spin–orbit coupling, self-consistently and with no atom moved."], "in_general": "The DFT code finds the band edges self-consistently with spin–orbit coupling, on the ground state's structure. A Rashba or other linear coefficient is half the slope at which the spins' branches part, from where time reversal joins them. In r²SCAN, split-off energies lie typically 5% under the measurements in Carrier and Wei (arXiv:cond-mat/0403409). One giant Rashba splitting matches Sakano's photoemission (arXiv:1205.3005). The gaps are too narrow. The DFT code gives the levels and spins. Our own scripts take their differences and slopes, and take the crystal field out of a split-off energy by Hopfield's model."}, "notes": ["The DFT code calculated the crystal again in r²SCAN with spin–orbit coupling, self-consistently and with no atom moved.", "The crystal has an inversion, which with time reversal keeps every level twofold, so no band's spins are split."], "structure": {"cell": {"a": 5.121, "b": 10.196, "c": 14.788}, "sites": [["Ca", "8c", 0.1521, 0.2257, 0.1875], ["Ca", "8c", 0.241, 0.509, 0.5651], ["Si", "8c", 0.1837, 0.23, 0.4373], ["Si", "8c", 0.2272, 0.5163, 0.812], ["N", "8c", 0.0949, 0.5232, 0.2156], ["N", "8c", 0.1486, 0.7231, 0.0354], ["N", "8c", 0.1953, 0.5732, 0.4091], ["N", "8c", 0.2234, 0.1799, 0.8382]], "relaxed_in": "r²SCAN", "starting_structure": "a measured one from the Crystallography Open Database"}, "values": {"band_gap_with_spin–orbit_coupling_in_r²SCAN_in_eV": 4.01, "split-off_energy_of_the_valence_edge_in_r²SCAN_in_eV": null, "spin_splitting_at_the_valence_edge_in_r²SCAN_in_meV": 0, "linear_coefficient_of_the_valence_edge's_spin_splitting_in_r²SCAN_in_eV_Å": 0, "share_of_Rashba's_pattern_in_the_valence_edge's_spins_in_r²SCAN_in_%": 0, "share_of_the_valence_edge's_spins_on_one_axis_in_r²SCAN_in_%": null, "overall_share_of_the_valence_edge's_spins_on_one_axis_in_r²SCAN_in_%": null, "split-off_energy_of_the_conduction_edge_in_r²SCAN_in_eV": null, "spin_splitting_at_the_conduction_edge_in_r²SCAN_in_meV": 0, "linear_coefficient_of_the_conduction_edge's_spin_splitting_in_r²SCAN_in_eV_Å": 0, "share_of_Rashba's_pattern_in_the_conduction_edge's_spins_in_r²SCAN_in_%": 0, "share_of_the_conduction_edge's_spins_on_one_axis_in_r²SCAN_in_%": null, "overall_share_of_the_conduction_edge's_spins_on_one_axis_in_r²SCAN_in_%": null, "valley_splitting_of_the_valence_edge_in_r²SCAN_in_meV": 0}, "notes_on_the_results": {"notes": ["Band gap with the coupling: 4.01 eV, indirect, from Γ to a point near k = (0, 0.17, 0), against 4.01 eV without it. At the valence edge's k-point the direct gap is only 2.5 meV wider. Here k is in the reciprocal axes of the conventional cell.", "Without the coupling, neither edge is a threefold level that lies clear of the other bands, so no split-off energy is given."]}, "run_times": {"this_calculation": ["r²SCAN+SOC single point with band energies (64 atoms, 16 k-points, with a search for the band edges over many further k-points): 88 s on 16 vCPUs (AMD EPYC)."]}}